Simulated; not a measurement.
{"step": "Rh(CH2CHCH2)3* + H* → Rh(CH2CHCH2)2* + CH3CHCH2*", "covered_by": "H*, 20 in the cell, or 11.2 a nm²", "face": "Rh(211)", "about": "Part of a network of reactions for the thermal atomic layer deposition of Rh on itself. The slab was cut from the crystal at rev-vdW-DF2's lattice (a = 3.811 Å), and is 8.4 Å thick, with its lowest 50% of atoms held. It has (111) terraces three atoms wide, between (100) steps. In rev-vdW-DF2's tests of this slab with Cl, CO and an adatom, a finer k-mesh than the energies' moved an energy of adsorption by up to 0.02 eV (1.3%), a wider cell (where the site was the same) by 0.006 eV (0.4%), and more held layers by 0.03 eV (1.7%), where the percentages are of those energies' mean size. The clean slab has no moment in rev-vdW-DF2, but r²SCAN+rVV10 has a magnetic state that is 2 meV an atom lower, which isn't used.", "method": "Plane-wave PAW DFT in our DFT code. rev-vdW-DF2 made the structures and vibrations, from starts that learned potentials proposed, and r²SCAN+rVV10, optB88-vdW and RPBE are single points on those structures. optB88-vdW is close kin to rev-vdW-DF2, so their agreement shows little. RPBE has no dispersion, so it binds large fragments too weakly, to the slab and to each other. A star marks what is adsorbed. Energies are electronic, with no zero-point energy unless they say so. PET-MAD ran with D3 dispersion. The slab is Rh120, with its lowest 60 atoms held, in a cell of 1.78 nm² by 25 Å, with a dipole correction. Its k-mesh is 2×2 shifted for structures and 2×2 shifted for energies, which are extrapolated from a Gaussian smearing of 0.2 eV. Each energy had a search for lower electronic states. rev-vdW-DF2's also tested for a magnet, and the other methods have spin only where it found one. In a bond or a structure the slab's atoms are marked (s) and the layer's (l), and z is from the slab's highest atom under the layer alone. Atoms count as bonded within 1.22 times the sum of their covalent radii plus 0.1 Å, and hollows of different stacking aren't told apart. Wavenumbers are with the slab held still, so by the reduced mass the stretch of a bond to one of its atoms is too low, by up to about half where that atom is much the lighter. The layer is held still too, so the stretch of a heavy atom's bond to one of its light atoms can be several times too low. The layer's copies are spectators, and whatever the equation names is added to them. Every structure has that same count, which stay whole on the slab but are arranged anew, and its energy is taken against the layer alone, as its own search arranged it, which needn't be the lowest way. What is added can squeeze the spectators into the rest of a small cell, which can cost more than on a wide face at this coverage. Only a metal atom that is added, bare or in a complex, may bond to spectators, and not if one of its ligands is their like. Any other bond to one counts as another species, and so as another step. Whether such a layer would form, or last at a process's temperature, isn't tested here. Each reactant and product is at its lowest found, in a cell of its own with the whole layer. But Rh(CH2CHCH2)3* was sought by landing the free molecule, so a lower form may lie behind a barrier. A path may pass through such a form, and the values still count from the given one.", "the_layer_alone_in_rev-vdW-DF2": {"copies_by_their_bonds": {"H to 2 Rh": 10, "H to 3 Rh": 10}}, "search": "The learned potential PET-MAD began 32 scans, tried tops in 112 further arrangements of the spectators, and refined the lowest. DFT tried 3 of its lowest paths, and a lower one may exist. Moves between sites, of the spectators too, are taken to be faster than the step.", "known_errors": ["Against 15 barriers of small molecules on Ru, Rh, Ir and NiAl, derived from measurements (three are those of functionals that match molecular beams, one of them RPBE), the mean absolute error was 0.41 eV (46% of the mean size) in rev-vdW-DF2, 0.50 (55%) in r²SCAN+rVV10, 0.35 (39%) in optB88-vdW and 0.16 (18%) in RPBE. On average rev-vdW-DF2 put the 7 from the gas 0.56 eV (77%) too low, the 5 splittings on the surface 0.29 eV (31%) too low and the 3 recombinations 0.28 eV (22%) too high. In rev-vdW-DF2, 29 differences between them of over 0.2 eV (0.87 on average) were 58% off, and 86% had the right sign. So rev-vdW-DF2 missed our pass mark (0.2 eV and 25%, with differences under 50% off and 85% right in sign). RPBE met it. Trends between faces are barely tested. No measured case had a halogen, a precursor or a large ligand, or was on Mo or a silicide.", "In all 26 whole reactions that were checked against tabulated enthalpies (of metal halides, carbonyls and RuO₄), all four methods put the way from the gaseous precursor to the film too far uphill, by a mean 1.6 to 1.9 eV a molecule (47% to 57% of the mean size). Their spread doesn't show this error, and how it's shared among the steps is unknown.", "That check is of clean faces. Among spectators only two values were checked, water's binding among O on Ru and CO's barrier to burning among O on Rh (with 0.44 of a layer, against the measured 0.5), and the mean absolute error was 0.18 eV (20% of the mean size) in rev-vdW-DF2, 0.33 (37%) in r²SCAN+rVV10, 0.18 (21%) in optB88-vdW and 0.27 (30%) in RPBE. These are too few for a pass.", "A lower arrangement may exist. A fragment that is no step's reactant has seldom had such a start.", "Of 161 random states and tops on covered faces, a search twice as long from another seed found one lower by over 0.1 eV for 29 (18%), by 1.12 eV at most, and only a higher one for 25. It found one for 1 of the 2 that had none.", "In 14 random cases with no spin in the narrower cells, VASP's r²SCAN+rVV10 gave the saddles' heights over their two ends within 0.008 eV of this program's on average (1.0% of their mean size), and 0.04 eV at worst."], "outcome": "The top is a saddle that was converged on DFT's forces, with a negative curvature along its mode. DFT relaxations from its two sides gave the structures before and after it. Those could stop at 0.05 eV/Å, so either may be a shelf and no true minimum.", "top_above_the_reactants_eV": {"covered": {"rev-vdW-DF2": 0.58, "r²SCAN+rVV10": 0.64, "optB88-vdW": 0.44, "RPBE": 0.71, "range": "0.27 eV, 46% of their mean size (0.20 eV without RPBE)"}, "clean": {"rev-vdW-DF2": 1.07, "r²SCAN+rVV10": 1.14, "optB88-vdW": 1.13, "RPBE": 1.27}}, "rise_of_the_top_from_the_clean_face_eV": {"rev-vdW-DF2": 1.4, "r²SCAN+rVV10": 1.35, "optB88-vdW": 1.38, "RPBE": 1.54, "range": "0.19 eV, 13% of their mean size (0.05 eV without RPBE)", "signs": "agree"}, "rates": {"about": "By transition-state theory, at kT/h over the highest in free energy of the top and the two sides, with no tunnelling, diffusion or count of equivalent paths. Where two fragments meet, a constant is per site, and is to be multiplied by both coverages. The adsorbate's atoms vibrate harmonically on a rigid slab, with imaginary modes and those under 50 cm⁻¹ raised to that, which understates the entropy of what is loosely bound. They leave out the layer's own vibrations and the entropy of its arrangements. The products apart have no energy here, so no rise to them is counted.", "°C": [200, 300, 400], "forward": {"rev-vdW-DF2_zero_point_change_to_the_top_eV": -0.07, "rev-vdW-DF2_prefactor_over_the_top_at_300_°C_per_s": "6.7e+13", "log10_rate_constant_per_s": {"rev-vdW-DF2": [8.3, 9.3, 10.1], "r²SCAN+rVV10": [7.6, 8.8, 9.6], "optB88-vdW": [9.7, 10.5, 11.1], "RPBE": [6.8, 8.1, 9.1], "range": [2.9, 2.4, 2.0], "range_without_RPBE": [2.1, 1.7, 1.5]}}}, "in_rev-vdW-DF2": {"apart": {"Rh(CH2CHCH2)3*": "Rh to 5 Rh; C to 1 Rh (×5); C to 2 Rh; H to 1 Rh; Rh to a spectator's H", "H*": "H to 2 Rh"}, "along_the_path": {"before": {"eV_against_the_top_on_the_structures_mesh": -0.37, "parting_Rh1–C23_Å": 2.16, "forming_C23–H26_Å": 2.38, "bonded": "Rh to 5 Rh; C to 1 Rh (×5); H to 2 Rh"}, "top": {"eV_against_the_top_on_the_structures_mesh": 0.0, "parting_Rh1–C23_Å": 2.32, "forming_C23–H26_Å": 1.59, "bonded": "Rh to 5 Rh; C to 1 Rh (×6)"}, "after": {"eV_against_the_top_on_the_structures_mesh": -0.96, "parting_Rh1–C23_Å": 3.69, "forming_C23–H26_Å": 1.1, "bonded": "Rh to 5 Rh; C to 1 Rh (×6)"}}, "at_the_top": {"bonds_to_the_slab_Å": {"Rh1–Rh(s)": [2.6, 2.65, 2.76, 2.81, 2.82], "C5–Rh(s)": [2.38], "C7–Rh(s)": [2.15], "C13–Rh(s)": [2.25], "C15–Rh(s)": [2.17], "C18–Rh(s)": [2.16], "C21–Rh(s)": [2.3]}, "own_bonds_Å": {"Rh1–C2": 2.17, "C2–C5": 1.46, "C5–C7": 1.41, "Rh1–C10": 2.18, "C10–C13": 1.44, "C13–C15": 1.42, "C18–C21": 1.41, "Rh1–C23": 2.32, "C21–C23": 1.49, "Rh1–H26": 1.66}, "bader_charge_e": -0.02, "bader_charges_e": {"Rh1": 0.26, "C2": -0.11, "C5": -0.08, "C7": -0.1, "C10": -0.09, "C13": -0.06, "C15": -0.1, "C18": -0.09, "C21": -0.06, "C23": -0.11}, "work_function_eV": {"the_layer_alone": 5.7, "with_it": 4.7}, "wavenumbers_cm-1": "887i 64 78 99 104 110 126 133 144 152 184 206 229 254 270 307 310 338 360 371 427 435 443 462 484 511 645 679 704 715 716 737 827 840 878 888 910 915 916 924 947 976 978 1008 1021 1049 1074 1155 1166 1187 1193 1199 1233 1333 1361 1367 1393 1403 1432 1442 1461 1468 1529 2805 2942 2949 2980 2984 3019 3021 3023 3032 3040 3050 3058 3069 3104 3111", "to_the_nearest_spectators_Å": ["H6–H(l) 2.19", "H17–H(l) 2.30", "H22–H(l) 2.41"], "structure_Å": "Rh1 0.00 0.00 0.90; C2 1.30 1.21 2.16; H3 0.63 1.39 3.01; H4 2.12 0.54 2.44; C5 1.79 2.50 1.68; H6 2.87 2.67 1.88; C7 1.00 3.66 1.49; H8 -0.08 3.58 1.60; H9 1.42 4.63 1.78; C10 -1.35 0.02 2.62; H11 -0.69 0.10 3.49; H12 -1.93 -0.91 2.64; C13 -2.15 1.19 2.34; H14 -1.75 2.17 2.61; C15 -3.52 1.10 1.99; H16 -4.04 0.14 2.09; H17 -4.16 1.97 2.12; C18 -1.12 -3.59 2.30; H19 -1.83 -2.82 2.60; H20 -1.29 -4.56 2.77; C21 0.18 -3.24 1.87; H22 0.92 -4.05 1.86; C23 0.82 -1.90 1.97; H24 1.91 -1.99 1.90; H25 0.58 -1.41 2.92; H26 0.93 -1.31 0.50; Rh(s) -0.24 1.56 -1.43; Rh(s) 0.29 -1.09 -1.49; Rh(s) 2.12 0.66 -0.73; Rh(s) -2.44 1.16 0.11; Rh(s) -1.90 -1.48 -0.08; Rh(s) 1.58 3.31 -0.55; Rh(s) -1.17 -4.03 0.19; H(l) 4.39 3.92 0.92; H(l) -4.75 3.44 0.45; H(l) 1.51 -4.93 -0.31"}}, "notes": ["Some of the clean face's values are from a cell of another width.", "The two faces' tops are bound in unlike ways, so their difference includes a change of path."], "doubts": ["Some of these results are doubtful; see the notes after them."], "notes_on_the_results": {"doubts": ["In rev-vdW-DF2 2 of 4 starts of Rh(CH2CHCH2)3* on the clean face didn't stay as they were. The lowest of those became Rh(CH2CHCH2)2* + CH2CHCH2*, 0.73 eV below the given state, which may be short-lived.", "On PET-MAD 13 of 112 starts of Rh(CH2CHCH2)3* on the clean face broke up, so it may split as it lands. Its state is only the lowest that stayed whole.", "On the clean face, past the top the new bond has formed, but the products are still joined. DFT didn't follow the rest of the way, so the barrier may be too low."]}, "run_times": ["a search for a fragment's layers with the learned potential PET-MAD (162 atoms): 3,652 s on 16 vCPUs (AMD EPYC).", "anneals by molecular dynamics, and relaxations with a learned potential, and not DFT (140 atoms): 106 s on one shared H100.", "relaxations with a learned potential, and not DFT (140 atoms): 1 s on one shared H100.", "rev-vdW-DF2 relaxation of a slab in our DFT code, 4 runs (140 atoms): 114 to 231 s each on 16 vCPUs (AMD EPYC).", "rev-vdW-DF2 single point on a slab in our DFT code, with a search for lower electronic states, 4 runs (140 to 166 atoms): 67 to 1,032 s each on 16 vCPUs (AMD EPYC, Intel Xeon).", "a search for a fragment's poses with the learned potential PET-MAD (145 atoms): 4,305 s on 16 vCPUs (Intel Xeon).", "a search for a step's saddles with the learned potential PET-MAD, 2 runs (146 to 166 atoms): 3,513 to 7,938 s each on 16 vCPUs (Intel Xeon).", "a search for a fragment's poses among spectators with the learned potential PET-MAD (165 atoms): 2,199 s on 16 vCPUs (Intel Xeon).", "rev-vdW-DF2 search for a saddle and its ends in our DFT code, with the learned potential PET-MAD choosing the steps (166 atoms): 6,818 s on 16 vCPUs (Intel Xeon).", "r²SCAN+rVV10 single point on a slab in our DFT code, with a search for lower electronic states, 2 runs (140 to 166 atoms): 243 to 424 s each on 16 vCPUs (AMD EPYC, Intel Xeon).", "optB88-vdW single point on a slab in our DFT code, with a search for lower electronic states, 2 runs (140 to 166 atoms): 122 to 382 s each on 16 vCPUs (Intel Xeon).", "RPBE single point on a slab in our DFT code, with a search for lower electronic states, 2 runs (140 to 166 atoms): 112 to 142 s each on 16 vCPUs (AMD EPYC, Intel Xeon).", "rev-vdW-DF2 force constants of an adsorbate by finite differences in our DFT code, 5 runs (166 atoms): 1,331 to 1,787 s each on 16 vCPUs (AMD EPYC)."]}